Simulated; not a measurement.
{"formula": "BeSiAsP", "space_group": "I2_12_12_1", "property": "self-trapping of a carrier as a small polaron", "of": {"carrier": "electron"}, "method": {"name": "r²SCAN supercell at one k-point, searched from several distortions in PBEsol, with the carrier's self-interaction avoided by taking its energy from an orbital of the distorted, neutral cell and its forces from a run with a twentieth of it", "program": "VASP 6.6.1, with our DFT code for the permittivities", "known_error": "In 34 cases in oxides and halides, of which only three were free holes, it agreed with measurement on whether a carrier traps itself."}, "notes": ["A starting distortion around a single atom was calculated for Si and Be, and for no other element.", "The remaining notes are on the crystal's structure and ground state.", "The gap in r²SCAN is typically 20 to 30% too narrow, by our tests."], "caution": "Some of these results are doubtful; see the notes after them.", "structure": {"cell": {"a": 5.221, "b": 5.233, "c": 10.416}, "sites": [["Be", "4c", 0, 0.25, 0.119], ["Si", "4c", 0, 0.25, 0.6213], ["As", "4a", 0.7692, 0, 0.25], ["P", "4b", 0.25, 0.0107, 0]], "relaxed_in": "r²SCAN", "starting_structure": "a calculated one from the Open Quantum Materials Database"}, "values": {"trapping_energy_eV": 0.0}, "ground_state": {"method": "r²SCAN", "program": "our DFT code", "energy_above_hull_meV_per_atom": 8, "magnetic_order": "none"}, "notes_on_the_results": {"notes": ["The supercell has 48 atoms, and its images lie 9.8 Å apart. In that cell, at one mean-value k-point, away from Γ, VASP relaxed three starting distortions with PBEsol, in which none bound the electron, and then the likeliest of them with r²SCAN. In r²SCAN, at that k-point, the undistorted cell's lowest empty orbital is 28% on Si, 28% on As, 23% on Be and 21% on P, counting only what lies within spheres about the atoms, which would miss much of it if it is s-like.", "No self-trapped electron was found. From the likeliest starting structure it spread too far to count as localised in both functionals, even when the forces that it exerts on the atoms were artificially increased. So the trapping energy is given as 0. A large polaron, wider than the cell, isn't ruled out.", "Another form of this crystal is 5 meV per atom lower, so this one may be unstable to a distortion that this supercell can't hold."]}, "run_times": {"this_property": ["Our DFT code, r²SCAN single point (8 atoms, 72 k-points): 6 s on 4 vCPUs (AMD EPYC).", "Our DFT code, r²SCAN DFPT Γ-point phonons, permittivity and Born charges with their ground state (8 atoms, 144 k-points, 9×9×9 k-mesh for the density and further k-points of its own for the field's response): 36 s on 16 vCPUs (AMD EPYC)."]}}